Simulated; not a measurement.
{"formula": "Fe3Rh", "space_group": "P4/mmm", "property": "electric field gradients and quadrupole couplings", "method": {"name": "r²SCAN", "program": "dft", "known_error": "In our tests on 74 crystals, none a known magnet or with a U, 83 quadrupole couplings lay typically 10% from the measured ones, but small ones can be far off, and in four salts with nearly degenerate d orbitals Fe's Mössbauer splittings were mostly 1.6 to 3 times too large."}, "notes": ["The gradients are for atoms at rest. Vzz is the tensor's principal value of largest size. A site's number counts its element's sites in the structure's order.", "The gradients are those of the magnetic state, whose order, uneven filling of the orbitals or slight distortion can give a site a gradient or an asymmetry that the structure's symmetry forbids. Where it makes a site's atoms differ, the largest is given.", "The remaining notes are on the crystal's structure and ground state.", "r²SCAN puts the magnetic metals Cr, Fe and Co too low in energy beside many of their compounds, so one that has been made can seem unstable, most of all where that element is among its competing phases.", "r²SCAN can give a metal moments that are too large, or that the real one lacks, and can choose the wrong order."], "caution": "Some of these results are doubtful; see the notes after them.", "values": {"sites": {"Fe1": {"Vzz_1e21_V_per_m2": -0.56, "asymmetry": 0.0, "Vzz_axis": "along c"}, "Fe2": {"Vzz_1e21_V_per_m2": 1.24, "asymmetry": 0.98}, "Rh": {"Vzz_1e21_V_per_m2": 2.0, "asymmetry": 0.0}}}, "structure": {"cell": {"a": 4.153, "c": 2.927}, "sites": [["Fe", "1a", 0, 0, 0], ["Fe", "2e", 0, 0.5, 0.5], ["Rh", "1c", 0.5, 0.5, 0]], "relaxed_in": "r²SCAN", "starting_structure": "a guess, made by putting other elements into another crystal's structure, and relaxing or resizing it with learned potentials"}, "ground_state": {"method": "r²SCAN", "program": "dft", "energy_above_hull_meV_per_atom": 12, "magnetic_order": "ferromagnetic"}, "notes_on_the_results": {"notes": ["By Löwdin's projections, Fe1's d orbitals hold 6.78 electrons, and dxy + dx²−y² − (dxz + dyz)/2 − dz² is 0.00, with z along the axis of Vzz; Fe2's d orbitals hold 6.60 electrons, and dxy + dx²−y² − (dxz + dyz)/2 − dz² is +0.14, with z along the axis of Vzz. These counts move charge from anions to cations, so they compare only between sites with like neighbours, and to about 0.03 electron. A positive imbalance makes Vzz more positive, but uneven p orbitals, which aren't counted, often outweigh it.", "At Rh, a coarser mesh of k-points may change the gradient by up to a quarter, or by 0.04 × 10²¹ V/m² where it is small.", "Where the asymmetry is near 1, Vzz's sign and axis say little.", "The remaining notes are on the crystal's structure and ground state.", "The crystal lies 12 meV per atom above another structure of this formula, one from Alexandria in space group P4/mmm too but with its atoms arranged differently.", "The ground state leaves out spin–orbit coupling, which is strong on Rh, and can change or remove the moments, and with them the order and any gap."]}, "run_times": {"this_property": ["r²SCAN single point with electric field gradients, 2 runs (4 atoms, spin-polarised): 30 s (7,448 k-points) and 86 s (19,494 k-points) on 16 vCPUs (AMD EPYC).", "r²SCAN single point (4 atoms, 4,096 k-points, spin-polarised): 78 s on 4 vCPUs (AMD EPYC).", "Together these used 36 vCPU-minutes."]}}